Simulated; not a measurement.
{"fragment": "CH3N(CH3)CH2CH2NCH2", "formula": "C5H12N2", "face": "CoSi₂(111)", "about": "Part of a network of reactions for the thermal atomic layer deposition of CoSi2 on itself. The slab was cut from the crystal at rev-vdW-DF2's lattice (a = 5.349 Å), and is 10.7 Å thick, with its lowest 50% of atoms held and Si outermost. In rev-vdW-DF2 it had the lowest surface energy of 18 endings of 9 low-index faces that aren't polar, each in its smallest cell, at chemical potentials midway between those of the film's equilibria with its two neighbouring solids. In rev-vdW-DF2's tests of this slab with Cl, CO and an adatom, a finer k-mesh than the energies' moved an energy of adsorption by up to 0.02 eV (1.6%), a wider cell (where the site was the same) by 0.01 eV (1.2%), and more held layers by 0.09 eV (7.5%), where the percentages are of those energies' mean size.", "method": "Plane-wave PAW DFT. rev-vdW-DF2 made the structures and vibrations, from starts that learned potentials proposed, and r²SCAN+rVV10, optB88-vdW and RPBE are single points on those structures. optB88-vdW is close kin to rev-vdW-DF2, so their agreement shows little, and RPBE has no dispersion, so it binds large fragments too weakly. A star marks what is adsorbed. Each fragment is alone in its cell on a clean face, where a film that grows is crowded and rough. Energies are electronic, with no zero-point energy unless they say so. The slab is Co36Si72, with its lowest 54 atoms held, in a cell of 1.12 nm² by 27.5 Å, with a dipole correction. Its k-mesh is 2×2 shifted for structures and 3×3 shifted for energies, which are extrapolated from a Gaussian smearing of 0.2 eV. Each energy had a search for lower electronic states. rev-vdW-DF2's also tested for a magnet, and the other methods have spin only where it found one. Free molecules and solids were relaxed in rev-vdW-DF2 too, in cells and meshes of their own, and each method has one cutoff for them and the slab. Atoms count as bonded within 1.22 times the sum of their covalent radii plus 0.1 Å, and hollows of different stacking aren't told apart. Wavenumbers are with the slab held still, so by the reduced mass the stretch of a bond to one of its atoms is too low, by up to about half where that atom is much the lighter.", "search": "The learned potential PET-MAD relaxed 112 starts, which were made by docking it at random sites. It then tried 96 changes to the lowest. Another learned potential relaxed 144 more starts. DFT relaxed 5 of the proposed structures.", "known_errors": ["Against 9 binding energies of H, O and small molecules on Ru, Rh and Ir, derived from measurements, the mean absolute error was 0.33 eV (29% of the mean size) in rev-vdW-DF2, 0.49 (43%) in r²SCAN+rVV10, 0.33 (29%) in optB88-vdW and 0.29 (25%) in RPBE. In rev-vdW-DF2, all of them were too strong. RPBE's error is mostly that of NH₃ and two alkanes, which it binds too weakly or not at all. In rev-vdW-DF2, 7 differences between them of over 0.2 eV (0.61 on average) were 25% off, and 100% had the right sign. So rev-vdW-DF2 missed our pass mark (0.2 eV and 25%, with differences under 50% off and 85% right in sign). Trends between faces are barely tested. No measured case had a halogen, a precursor or a large ligand, or was on Mo or a compound.", "A random 75 early fragments were searched again, about three times as hard and from another seed. In rev-vdW-DF2 that found a state over 0.1 eV lower (3% of a mean formation energy) in 6 of them, by at most 0.8 eV. The larger ones among them had had about 50 to 65 starts on PET-MAD, where later ones have 112."], "first_starts_that_became_something_else_on_PET-MAD": {"CH3N(CH3)CH2CH2NCH* + H*": 6}, "adsorption_energy_eV": {"reaction": "CH3N(CH3)CH2CH2NCH2(g) → CH3N(CH3)CH2CH2NCH2*", "rev-vdW-DF2": -2.06, "r²SCAN+rVV10": -2.4, "optB88-vdW": -2.05, "RPBE": -0.36, "range": "2.04 eV, 119% of their mean size (0.35 eV without RPBE)", "signs": "agree"}, "formation_energy_eV": {"reaction": "5 CH4(g) + 2 NH3(g) → CH3N(CH3)CH2CH2NCH2* + 7 H2(g)", "rev-vdW-DF2": 4.13, "r²SCAN+rVV10": 4.58, "optB88-vdW": 4.07, "RPBE": 6.84, "range": "2.77 eV, 56% of their mean size (0.51 eV without RPBE)", "signs": "agree"}, "desorption": {"about": "Whole, by detailed balance with an ideal gas, assuming that every collision sticks with no barrier, on 15 sites a nm². It may react sooner. The adsorbate's atoms vibrate harmonically on a rigid slab, with imaginary modes and those under 50 cm⁻¹ raised to that, which understates the entropy of what is loosely bound.", "°C": [200, 300, 400], "rev-vdW-DF2_zero_point_change_on_adsorbing_eV": 0.11, "free_energy_of_adsorption_at_10_Pa_eV": {"rev-vdW-DF2": [-0.38, -0.05, 0.28], "r²SCAN+rVV10": [-0.72, -0.39, -0.06], "optB88-vdW": [-0.37, -0.04, 0.29]}, "log10_rate_constant_per_s": {"rev-vdW-DF2": [-0.2, 3.4, 5.9], "r²SCAN+rVV10": [-3.8, 0.5, 3.4], "optB88-vdW": [0.0, 3.5, 6.0], "range": [3.8, 3.0, 2.6]}, "unbound_at_this_structure_or_too_weakly_bound_for_a_rate_in": ["RPBE"]}, "in_rev-vdW-DF2": {"bonded": "C to 1 Si; N to 1 Co and 1 Si; N to 1 Si", "bonds_to_the_slab_Å": {"C1–Si(s)": [1.98], "N4–Si(s)": [1.87], "N4–Co(s)": [2.02], "N11–Si(s)": [2.23]}, "own_bonds_Å": {"C1–N4": 1.49, "N4–C5": 1.47, "C5–C8": 1.53, "C8–N11": 1.49, "N11–C12": 1.48, "N11–C16": 1.48}, "bader_charge_e": -1.16, "bader_charges_e": {"C1": -0.28, "N4": -1.28, "C5": 0.32, "C8": 0.3, "N11": -1.03, "C12": 0.28, "C16": 0.28}, "work_function_eV": {"clean": 5.15, "with_it": 3.53}, "d_band_centre_of_the_bonded_atoms_when_clean_eV": -1.26, "largest_move_of_a_slab_atom_Å": 0.23, "wavenumbers_cm-1": "71 102 118 156 210 221 264 276 295 308 339 377 434 447 479 547 575 657 771 861 883 951 992 1014 1039 1064 1074 1131 1155 1161 1176 1217 1273 1291 1331 1365 1387 1402 1413 1415 1421 1426 1434 1439 1448 2893 2903 2906 2907 2914 2958 2986 3002 3005 3010 3040 3044", "poses_and_their_eV_above_it_on_the_structures_mesh": [["C to 1 Si; N to 1 Co and 1 Si; N to 1 Si", 0.0], ["C to 1 Si; N to 1 Co and 1 Si", 0.07], ["C to 1 Co and 1 Si; N to 1 Co and 1 Si; N to 1 Si", 0.08]], "structure_Å": "C1 0.00 0.00 1.63; H2 0.06 -0.55 2.58; H3 -0.78 0.77 1.74; N4 1.31 0.62 1.28; C5 2.25 0.63 2.41; H6 1.80 1.23 3.23; H7 3.16 1.17 2.09; C8 2.58 -0.76 2.95; H9 1.73 -1.44 2.80; H10 2.76 -0.70 4.04; N11 3.76 -1.41 2.33; C12 3.80 -2.81 2.80; H13 3.82 -2.83 3.91; H14 4.71 -3.30 2.42; H15 2.93 -3.36 2.42; C16 5.00 -0.73 2.78; H17 5.04 -0.74 3.89; H18 5.87 -1.27 2.38; H19 5.05 0.29 2.40; Si(s) -0.49 -1.14 0.09; Co(s) 1.64 -0.20 -0.53; Si(s) 1.40 2.08 0.11; Si(s) 3.51 -1.34 0.12"}, "run_times": ["a search for a fragment's poses with the learned potential PET-MAD (127 atoms): 1,465 s on 16 vCPUs (AMD EPYC).", "relaxations with a learned potential, and not DFT (127 atoms): 35 s on one shared H100.", "rev-vdW-DF2 relaxation of a slab, 6 runs (108 to 127 atoms): 32 to 127 s each on 16 vCPUs (AMD EPYC).", "rev-vdW-DF2 single point on a slab, with a search for lower electronic states, 3 runs (108 to 127 atoms): 19 to 316 s each on 16 vCPUs (AMD EPYC).", "r²SCAN+rVV10 single point on a slab, with a search for lower electronic states, 2 runs (108 to 127 atoms): 115 to 170 s each on 16 vCPUs (AMD EPYC).", "optB88-vdW single point on a slab, with a search for lower electronic states, 2 runs (108 to 127 atoms): 45 s each on 16 vCPUs (AMD EPYC).", "RPBE single point on a slab, with a search for lower electronic states, 2 runs (108 to 127 atoms): 30 to 34 s each on 16 vCPUs (AMD EPYC).", "rev-vdW-DF2 force constants of an adsorbate by finite differences in the DFT code, 4 runs (127 atoms): 346 to 594 s each on 16 vCPUs (AMD EPYC)."]}